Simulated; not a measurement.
{"formula": "MgNi3C", "space_group": "Pm-3m", "property": "the elastic constants, and the bulk, shear and Young's moduli, in a hybrid", "method": {"name": "small strains in a hybrid, starting from the crystal as relaxed in PBE0", "program": "dft", "run_in": "PBE0", "in_general": "The crystal is strained slightly along each independent direction, in the hybrid that relaxed it and its own magnetic order. Each cell's atoms are relaxed on a coarse k-mesh, and r²SCAN's change of stress on a fine one corrects for that, except in a magnetic or correlated insulator, or where a strain nearly closes r²SCAN's gap. The moduli are Hill's means at 0 K. The DFT code relaxes the crystal and each strained cell's atoms, and gives the stresses. Our own scripts combine them and fit the constants.", "caveats": ["Those differ slightly, which adds to the error of any difference between the runs, and can by itself fail a check."]}, "caution": "Some of these results are doubtful; see the notes after them.", "structure": {"cell": {"a": 3.774}, "sites": [["Mg", "1a", 0, 0, 0], ["Ni", "3c", 0, 0.5, 0.5], ["C", "1b", 0.5, 0.5, 0.5]], "relaxed_in": "PBE0", "starting_structure": "a calculated one from the Materials Project"}, "values": {"bulk_modulus_in_GPa": null, "shear_modulus_in_GPa": null, "Young's_modulus_in_GPa": null}, "notes_on_the_results": {"notes": ["There are no reliable elastic constants in PBE0. A strained cell lies 35.0 meV per atom lower than it would if its stress were linear in the strain, so the stresses give no reliable elastic constants. That can happen where a strain lets an open shell's orbitals or spins settle into another state, or where the crystal is near an instability.", "A linear fit to the stresses all the same gives, in GPa, C₁₁ = 98.5, C₁₂ = 263, C₄₄ = 40.0 (atoms relaxed under strains of about 2%). By those the crystal would be mechanically unstable. These numbers may be far off, and don't count as results."]}, "run_times": {"this_calculation": ["r²SCAN relaxation in a fixed cell for the elastic constants, 3 runs (5 atoms, 18×18×18 k-mesh, spin-polarised, 1 step): 24 to 71 s each on 16 vCPUs, summing to 2.7 min.", "PBE0 relaxation in a fixed cell for the elastic constants, 3 runs (5 atoms, 256 k-points, spin-polarised, 1 step): 74 s to 9.8 min each on 16 vCPUs, summing to 16 min.", "r²SCAN single point for the elastic constants, 10 runs (5 atoms, spin-polarised): from 4 s (256 k-points) to 8 s (500 k-points) on 4 vCPUs (AMD EPYC), summing to 64 s.", "r²SCAN single point for the elastic constants, 2 runs (5 atoms, 18×18×18 k-mesh, spin-polarised): 40 to 44 s each on 4 vCPUs (AMD EPYC).", "r²SCAN single point for the elastic constants, 4 runs (5 atoms, 18×18×18 k-mesh, spin-polarised): 58 s to 1.7 min each on 16 vCPUs (AMD EPYC), summing to 4.8 min.", "PBE0 single point for the elastic constants, 2 runs (5 atoms, 500 k-points, spin-polarised): 5.6 to 13 min each on 16 vCPUs (AMD EPYC).", "Together these used 11 vCPU-hours."]}}